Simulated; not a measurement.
{"material": "amorphous Zn₅₆Sn₃₄W₁₀ oxide", "family": "amorphous oxide semiconductors", "design": {"base": "Zn", "second": "Sn", "second_percent": 34, "third": "W", "third_percent": 10, "fourth": null, "fourth_percent": 0}, "nominal_atomic_percent": {"O": 60.63, "Sn": 13.39, "W": 3.94, "Zn": 22.05}, "method": "One cell of this glass, which learned potentials quenched from the melt and DFT then relaxed. One cell's values scatter about the glass's. Springs kept the hot anions from pairing. So fast a quench leaves more disorder than a real glass has, and the composition may really crystallise or unmix. VASP then calculated the cells in r²SCAN+rVV10 at one k-point, without spin. A cell counts as relaxed if no force is over 0.15 eV/Å. A learned potential proposes how the ions follow a strain or a field, and directions in which it slides are pinned. That can leave one cell's modulus a fifth too high. The moduli are Voigt's averages, an upper bound. Neighbours are counted within 1.32 times the cation's usual distance to its three nearest anions, and their means are over the cations. The mean bond length averages each kind of bond's median. The formation energy is from the elements' crystals and molecules, whose runs had their own cutoff and k-meshes, with no correction. The electrons' responses are plain r²SCAN's. ε∞ is from our DFT code, by perturbation theory on a 3×3×3 mesh, with the cells as VASP had relaxed them. The ions' part of κ is VASP's, with Born charges from a finite field at one k-point. The spectrum is VASP's, of independent electrons on a 3×3×3 mesh, with the empty bands raised by HSE06's shift. Tauc's line is fitted where α is 30,000 to 200,000 per cm, and no gap is given where it ends well below the cells' lowest transitions. The index is at 633 nm, from our DFT code's ε∞, with that spectrum's dispersion.", "check_against_measurements": {"summary": "Against measurements on dense films and bulk glasses of oxides and oxynitrides, this method's mean error, and its root-mean-square error in a change, were: density 1% low and 5% (45 cases); Young's modulus 18% low and 21% (29 cases); index 1% high and 3% (34 cases); dielectric constant κ 3% low and 37% (76 cases); Tauc gap 13% low and 23% (31 cases, and 1 with no value). Over amorphous materials of all sorts, they were 1% high and 2% for 50 bond lengths, and 1% high and 13% for 53 coordination numbers. No formation energy or thermal conductivity was compared. Those cases had ε∞ from VASP's finite field at one k-point, so the index and κ with our DFT code's ε∞ haven't been compared with measurements.", "properties": {"density": {"bar": "met", "least_change_taken_as_resolved": "12%"}, "Young's modulus": {"bar": "missed, with an error in a change of 21% (23% among films), against a bar of 11% and 64% for predicting no change", "least_change_taken_as_resolved": "26%"}, "refractive index": {"bar": "missed, with an error in a change of 4.1% among films, against a bar of 3.5% and 19% for predicting no change", "least_change_taken_as_resolved": "7%"}, "dielectric constant κ": {"bar": "missed, with an error in a change of 37% (45% among films), against a bar of 15% and 90% for predicting no change", "least_change_taken_as_resolved": "57%"}, "mean bond length": {"bar": "missed, with an error in a change of 2.7% among films, against a bar of 2% and 22% for predicting no change", "least_change_taken_as_resolved": "4%"}, "mean coordination number": {"bar": "missed, with an error in a change of 13% (15% among films), against a bar of 10% and 69% for predicting no change", "least_change_taken_as_resolved": "17%"}}}, "atoms_in_the_cell": {"O": 62, "Sn": 14, "W": 4, "Zn": 22}, "density_g_per_cm3": 6.492, "youngs_modulus_gpa": 116.81, "mean_coordination": 4.925, "mean_bond_length_angstrom": 2.005, "formation_energy_ev_per_atom": -1.774, "static_dielectric_constant": 17.301, "refractive_index": 2.138, "tauc_gap_ev": 2.985, "bulk_modulus_gpa": 114.902, "shear_modulus_gpa": 43.895, "electronic_dielectric_constant": 4.352, "hse06_gap_between_levels_at_gamma_ev": 2.846, "failures": [], "structure_from_the_learned_potential": {"cubic_cell_side_angstrom": 10.764, "positions_angstrom": {"O": [[4.397, 0.779, 1.435], [1.125, 1.508, 4.636], [0.992, 6.696, 3.128], [4.822, 9.34, 7.774], [1.841, 1.216, 1.951], [6.3, 9.585, 2.486], [1.852, 7.127, 5.734], [8.214, 2.58, 9.586], [10.574, 5.713, 7.089], [4.304, 3.308, 2.517], [5.422, 9.022, 10.533], [7.429, 7.433, 7.568], [1.912, 6.544, 0.117], [2.302, 5.334, 8.186], [6.049, 2.811, 0.4], [10.191, 3.241, 6.916], [1.499, 9.343, 3.556], [9.54, 0.948, 7.969], [7.445, 4.496, 7.106], [10.309, 7.954, 0.798], [4.797, 6.114, 0.887], [9.995, 0.458, 2.717], [4.049, 1.111, 7.185], [10.698, 1.621, 0.136], [5.03, 6.502, 8.876], [7.124, 1.261, 3.311], [6.195, 6.894, 3.073], [1.525, 4.449, 5.338], [6.802, 2.005, 6.674], [5.043, 3.761, 8.031], [7.018, 8.374, 5.17], [3.979, 2.854, 5.195], [7.853, 0.024, 0.404], [7.603, 7.536, 0.541], [9.931, 7.04, 9.312], [3.859, 8.496, 2.475], [2.018, 8.13, 8.494], [1.991, 2.746, 7.652], [7.841, 5.166, 10.047], [9.821, 5.396, 1.117], [1.547, 3.681, 1.911], [3.595, 5.719, 3.522], [4.128, 8.335, 5.274], [0.178, 4.083, 9.473], [3.857, 0.292, 3.995], [8.714, 2.588, 1.399], [7.239, 4.709, 1.872], [6.443, 4.083, 4.233], [0.025, 10.0, 9.514], [7.364, 10.169, 8.027], [3.496, 3.88, 10.307], [2.88, 1.429, 10.112], [8.979, 8.774, 3.062], [2.013, 9.562, 0.603], [5.509, 1.086, 9.124], [9.019, 5.957, 4.701], [4.85, 5.571, 6.061], [8.981, 10.623, 5.344], [10.197, 8.765, 6.794], [5.932, 10.692, 5.705], [1.858, 10.406, 6.494], [9.959, 3.399, 3.551]], "Sn": [[3.139, 2.536, 1.052], [5.709, 3.726, 6.091], [5.638, 7.954, 1.421], [5.371, 5.092, 2.699], [8.129, 10.488, 2.422], [2.847, 1.163, 5.566], [2.747, 7.536, 3.947], [3.756, 2.472, 8.705], [9.215, 0.749, 9.886], [10.73, 2.231, 2.079], [2.892, 10.284, 2.29], [8.299, 9.089, 6.536], [1.004, 8.28, 10.196], [3.516, 5.849, 9.941]], "W": [[9.059, 6.61, 0.041], [0.751, 4.172, 7.873], [7.618, 3.537, 0.379], [5.718, 0.123, 7.512]], "Zn": [[0.117, 3.03, 5.161], [5.384, 9.478, 4.243], [8.304, 4.354, 3.608], [1.026, 5.513, 1.558], [0.026, 10.607, 4.481], [2.98, 5.583, 6.342], [8.424, 2.689, 7.621], [7.571, 1.124, 5.145], [5.246, 1.584, 3.111], [0.201, 10.491, 7.505], [0.641, 7.414, 7.335], [0.245, 5.903, 4.836], [0.018, 8.362, 2.641], [8.634, 5.932, 6.695], [1.353, 0.396, 10.464], [2.805, 3.966, 3.932], [5.745, 0.166, 0.11], [5.723, 7.214, 5.999], [6.401, 5.191, 8.591], [7.959, 7.331, 3.77], [6.106, 8.144, 8.961], [3.009, 8.87, 6.898]]}}, "structure_relaxed_by_dft": {"cubic_cell_side_angstrom": 10.729, "positions_angstrom": {"O": [[4.38, 0.775, 1.445], [1.115, 1.491, 4.627], [0.985, 6.679, 3.123], [4.847, 9.303, 7.743], [1.834, 1.22, 1.947], [6.277, 9.557, 2.474], [1.849, 7.096, 5.727], [8.184, 2.56, 9.552], [10.539, 5.695, 7.079], [4.295, 3.294, 2.514], [5.349, 9.005, 10.503], [7.39, 7.42, 7.566], [1.891, 6.514, 0.121], [2.307, 5.294, 8.158], [6.013, 2.769, 0.412], [10.146, 3.232, 6.908], [1.492, 9.316, 3.559], [9.525, 0.945, 7.909], [7.416, 4.489, 7.069], [10.256, 7.932, 0.778], [4.777, 6.089, 0.874], [9.973, 0.439, 2.688], [4.055, 1.11, 7.164], [10.644, 1.599, 0.112], [4.995, 6.506, 8.826], [7.11, 1.269, 3.289], [6.172, 6.874, 3.064], [1.512, 4.427, 5.328], [6.766, 2.0, 6.665], [5.009, 3.77, 8.0], [7.016, 8.344, 5.166], [3.955, 2.863, 5.181], [7.819, 10.722, 0.386], [7.546, 7.531, 0.484], [9.875, 7.024, 9.251], [3.836, 8.459, 2.459], [2.054, 8.067, 8.487], [1.973, 2.711, 7.628], [7.806, 5.139, 9.997], [9.767, 5.389, 1.127], [1.549, 3.671, 1.912], [3.564, 5.693, 3.501], [4.127, 8.299, 5.264], [0.174, 4.087, 9.469], [3.845, 0.286, 3.998], [8.686, 2.57, 1.396], [7.206, 4.703, 1.847], [6.424, 4.047, 4.209], [0.023, 9.94, 9.454], [7.376, 10.154, 8.044], [3.485, 3.868, 10.274], [2.886, 1.408, 10.078], [8.944, 8.745, 3.059], [2.012, 9.533, 0.605], [5.501, 1.106, 9.101], [8.989, 5.928, 4.687], [4.851, 5.564, 6.013], [8.955, 10.607, 5.322], [10.185, 8.739, 6.726], [5.93, 10.66, 5.683], [1.889, 10.367, 6.496], [9.924, 3.372, 3.534]], "Sn": [[3.145, 2.524, 1.049], [5.686, 3.721, 6.066], [5.607, 7.929, 1.413], [5.344, 5.075, 2.698], [8.103, 10.453, 2.407], [2.839, 1.171, 5.555], [2.739, 7.511, 3.942], [3.739, 2.468, 8.676], [9.165, 0.711, 9.816], [10.693, 2.215, 2.056], [2.881, 10.254, 2.293], [8.283, 9.082, 6.526], [1.011, 8.253, 10.171], [3.5, 5.84, 9.902]], "W": [[9.007, 6.585, 0.016], [0.744, 4.159, 7.859], [7.582, 3.513, 0.379], [5.726, 0.145, 7.492]], "Zn": [[0.097, 3.005, 5.157], [5.393, 9.425, 4.242], [8.276, 4.33, 3.586], [1.004, 5.492, 1.561], [0.022, 10.55, 4.461], [2.983, 5.545, 6.312], [8.383, 2.698, 7.604], [7.561, 1.156, 5.12], [5.23, 1.58, 3.126], [0.229, 10.481, 7.45], [0.646, 7.395, 7.328], [0.241, 5.884, 4.827], [0.016, 8.341, 2.616], [8.606, 5.922, 6.677], [1.348, 0.391, 10.398], [2.747, 3.943, 3.883], [5.72, 0.181, 0.117], [5.714, 7.22, 6.064], [6.372, 5.191, 8.555], [7.936, 7.294, 3.761], [6.107, 8.131, 8.971], [3.032, 8.826, 6.896]]}}, "run_times": ["r²SCAN response to a field in our DFT code, 4 runs (99 to 102 atoms): 29 to 33 s each on one H100."]}